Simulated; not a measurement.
{"formula": "Sc2RuCu", "space_group": "Fm-3m", "property": "Mössbauer parameters", "of": {"nucleus": "99Ru"}, "method": {"name": "r²SCAN", "program": "dft", "known_error": "In our tests its isomer shifts missed 11 measured ones by 0.06 mm/s on average, of a range of 1.9."}, "notes": ["The parameters are for atoms at rest. Velocities are for the γ ray of 89.4 keV.", "The isomer shift is against Ru metal, from the density at the nucleus by a straight line that is fitted to the measured shifts of 11 sites. Four of those are complex ions, which we calculated in salts of our own choice."], "values": {"sites": {"Ru": {"isomer_shift_mm_per_s": 0.16, "quadrupole_coupling_mm_per_s": 0}}}, "structure": {"cell": {"a": 6.419}, "sites": [["Sc", "8c", 0.25, 0.25, 0.25], ["Ru", "4a", 0, 0, 0], ["Cu", "4b", 0.5, 0.5, 0.5]], "relaxed_in": "r²SCAN", "starting_structure": "a calculated one from the Open Quantum Materials Database"}, "ground_state": {"method": "r²SCAN", "program": "dft", "energy_above_hull_meV_per_atom": 15, "magnetic_order": "none"}, "notes_on_the_results": {"notes": ["By Löwdin's projections, Ru's d orbitals hold 7.68 electrons. These counts move charge from anions to cations, so they compare only between sites with like neighbours, and to about 0.03 electron.", "The remaining notes are on the crystal's structure and ground state.", "The crystal lies 15 meV per atom above another structure of this formula, one from OQMD in space group P4/mmm."]}, "run_times": {"this_property": ["r²SCAN single point with electric field gradients, 2 runs (4 atoms): 12 s (18×18×18 k-mesh) and 24 s (25×25×25 k-mesh) on 4 vCPUs (AMD EPYC).", "r²SCAN single point (4 atoms, 15×15×15 k-mesh): 9 s on 4 vCPUs (AMD EPYC).", "Together these used 3.0 vCPU-minutes."]}}